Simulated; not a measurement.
{"formula": "Sr3Al2ZrO8", "space_group": "P-3m1", "property": "phonon spectrum", "method": {"name": "harmonic phonons by finite displacements in r²SCAN", "program": "Our DFT code for the forces and phonopy 4.13 for the interpolation, with our own scripts for the force constants and sums", "known_error": "In our tests of r²SCAN, 11 of 136 crystals with a measured structure had an imaginary mode, and in 7 crystals whose lowest mode was at 20i to 73i cm⁻¹, VASP's lay within 9 cm⁻¹ of it."}, "notes": ["The force constants are from frozen waves at 4 distinct wavevectors, on a superlattice that is at least 11 Å across.", "The LO–TO splitting is from Born charges and ε∞ found by perturbation theory in our DFT code with r²SCAN.", "The optical frequencies at Γ are without the shift of the longitudinal modes.", "The zone's boundary is listed only where a wave doubles the cell.", "The dispersion's lines are in the reciprocal axes of the conventional cell, and run from Γ up to the wave that doubles the primitive cell. A point with * is interpolated, which is least sure for the lowest branches, and can make a real mode imaginary. At ζ = 0 the longitudinal modes have their shift for that direction.", "A negative frequency is an imaginary one.", "The remaining notes are on the crystal's structure and ground state.", "The gap in r²SCAN is typically 20 to 30% too narrow, by our tests."], "caution": "Some of these results are doubtful; see the notes after them.", "structure": {"cell": {"a": 5.635, "c": 7.092}, "sites": [["Sr", "1a", 0, 0, 0], ["Sr", "2d", "1/3", "2/3", 0.3432], ["Al", "2d", "1/3", "2/3", 0.7883], ["Zr", "1b", 0, 0, 0.5], ["O", "2d", "1/3", "2/3", 0.0267], ["O", "6i", 0.17, 0.83, 0.6767]], "relaxed_in": "r²SCAN", "starting_structure": "a calculated one from the Alexandria database"}, "values": {"has_imaginary_modes": true, "most_imaginary_frequency_cm-1": -115, "most_imaginary_at": "A", "highest_frequency_cm-1": 994, "optical_frequencies_at_gamma_cm-1": [-115, -115, 36, 53, 53, 102, 102, 102, 115, 115, 130, 130, 139, 152, 186, 204, 204, 256, 256, 319, 319, 334, 347, 356, 356, 446, 450, 450, 452, 452, 502, 693, 693, 716, 716, 786, 849, 906, 916], "highest_longitudinal_frequency_at_gamma_cm-1": 993, "frequencies_at_zone_boundary_cm-1": {"A": [-115, -115, 36, 50, 50, 65, 65, 111, 111, 125, 125, 130, 130, 141, 144, 152, 162, 182, 188, 188, 261, 261, 311, 311, 355, 360, 360, 390, 441, 441, 447, 459, 459, 489, 693, 693, 716, 716, 834, 856, 904, 994], "M": [-88, -66, -62, 85, 93, 93, 97, 102, 118, 122, 123, 131, 133, 151, 195, 197, 207, 235, 236, 242, 253, 259, 284, 284, 291, 316, 359, 368, 434, 462, 474, 477, 486, 504, 692, 710, 718, 792, 798, 882, 895, 900], "L": [-66, -52, -50, 69, 85, 97, 99, 107, 109, 126, 132, 133, 141, 189, 196, 197, 209, 235, 236, 246, 254, 257, 283, 287, 300, 313, 370, 377, 428, 436, 454, 461, 478, 509, 692, 711, 718, 784, 796, 868, 914, 918]}, "dispersion_cm-1": {"(ζ, 0, 0)": {"ζ = 0": [-115, -71, 0, 0, 0, 36, 53, 53, 102, 102, 112, 115, 115, 130, 139, 152, 178, 186, 204, 204, 256, 283, 319, 334, 347, 356, 356, 383, 446, 450, 452, 452, 462, 502, 693, 716, 716, 786, 817, 849, 906, 916], "ζ = 1/4*": [-105, -19, 14, 48, 64, 64, 96, 105, 112, 113, 119, 126, 131, 136, 158, 179, 180, 197, 205, 209, 266, 267, 299, 309, 334, 345, 359, 365, 436, 450, 470, 473, 475, 502, 693, 712, 717, 789, 805, 866, 902, 909], "ζ = 1/2": [-88, -66, -62, 85, 93, 93, 97, 102, 118, 122, 123, 131, 133, 151, 195, 197, 207, 235, 236, 242, 253, 259, 284, 284, 291, 316, 359, 368, 434, 462, 474, 477, 486, 504, 692, 710, 718, 792, 798, 882, 895, 900]}, "(ζ, ζ, 0)": {"ζ = 0": [-115, -71, 0, 0, 0, 36, 53, 53, 102, 102, 112, 115, 115, 130, 139, 152, 178, 186, 204, 204, 256, 283, 319, 334, 347, 356, 356, 383, 446, 450, 452, 452, 462, 502, 693, 716, 716, 786, 817, 849, 906, 916], "ζ = 1/3*": [-85, -70, -70, 87, 95, 101, 101, 116, 116, 131, 134, 134, 177, 187, 198, 198, 203, 206, 206, 240, 240, 244, 300, 300, 302, 326, 326, 361, 459, 461, 461, 472, 499, 499, 704, 704, 712, 796, 796, 881, 896, 896], "ζ = 1/2": [-88, -66, -62, 85, 93, 93, 97, 102, 118, 122, 123, 131, 133, 151, 195, 197, 207, 235, 236, 242, 253, 259, 284, 284, 291, 316, 359, 368, 434, 462, 474, 477, 486, 504, 692, 710, 718, 792, 798, 882, 895, 900]}, "(0, 0, ζ)": {"ζ = 0": [-115, -115, 0, 0, 0, 36, 53, 53, 102, 102, 115, 115, 130, 130, 133, 139, 152, 204, 204, 214, 256, 256, 319, 319, 334, 356, 356, 424, 450, 450, 452, 452, 466, 502, 693, 693, 716, 716, 815, 849, 916, 992], "ζ = 1/4*": [-115, -115, 35, 35, 36, 60, 60, 85, 107, 107, 118, 118, 132, 132, 142, 152, 152, 196, 196, 201, 259, 259, 315, 315, 343, 358, 358, 409, 444, 444, 457, 457, 458, 494, 693, 693, 716, 716, 824, 853, 910, 993], "ζ = 11/24*": [-115, -115, 35, 49, 49, 65, 65, 111, 111, 124, 124, 131, 131, 136, 147, 152, 162, 183, 188, 188, 261, 261, 312, 312, 355, 360, 360, 391, 441, 441, 447, 459, 459, 489, 693, 693, 717, 717, 833, 856, 904, 994], "ζ = 1/2": [-115, -115, 36, 50, 50, 65, 65, 111, 111, 125, 125, 130, 130, 141, 144, 152, 162, 182, 188, 188, 261, 261, 311, 311, 355, 360, 360, 390, 441, 441, 447, 459, 459, 489, 693, 693, 716, 716, 834, 856, 904, 994]}}, "density_of_states": {"bin_width_cm-1": 50, "percent_of_modes": [1, 8, 16, 9, 8, 8, 6, 5, 4, 8, 1, 0, 0, 2, 5, 3, 2, 3, 4, 0], "percent_imaginary": 6.1}, "mean_frequency_cm-1": null, "zero_point_energy_meV_per_atom": null, "vibrational_entropy_J_per_K_mol_atoms": null, "isochoric_heat_capacity_J_per_K_mol_atoms": null}, "ground_state": {"method": "r²SCAN", "program": "our DFT code", "energy_above_hull_meV_per_atom": 71, "magnetic_order": "none"}, "notes_on_the_results": {"notes": ["There are imaginary modes at 4 of the 4 wavevectors that were calculated. The lowest calculated mode is 115i cm⁻¹ at A. It has 60% of its kinetic energy on O and 40% on Sr, and moves the atoms mostly perpendicular to c. O moves furthest. So the crystal would distort at 0 K, unless zero-point motion prevents it. Heat can make such a structure stable, which harmonic phonons can't show.", "The sums over the modes don't count as values, since they need every mode to be real. With every imaginary mode, which is 6.1% of all, taken as a real one of the same size, the sums over the zone give a mean frequency of 341 cm⁻¹, a zero-point energy of 63.3 meV per atom, and at 298 K an entropy of 24.0 and a heat capacity of 19.3 J/(K·mol of atoms). The lowest gap in the spectrum runs from 509 to 691 cm⁻¹."]}, "run_times": {"this_property": ["Our DFT code, r²SCAN single point, 15 runs (14 atoms, 4×4×4 k-mesh): 9 to 22 s each on 4 vCPUs, summing to 3.9 min.", "Our DFT code, r²SCAN single point, 35 runs (28 atoms, 32 k-points): 9 to 18 s each on 16 vCPUs, summing to 6.9 min.", "Our DFT code, r²SCAN DFPT permittivity and Born charges with their ground state (14 atoms, 4×4×4 k-mesh, further k-points of its own for the field's response): 12 s on 16 vCPUs (AMD EPYC).", "phonopy, phonon spectrum and thermal properties from given force constants (14 atoms): 11 s on 4 vCPUs (Intel Xeon).", "phonopy, phonon density of states from given force constants (14 atoms): 6 s on 4 vCPUs (Intel Xeon).", "phonopy, phonon dispersion from given force constants (14 atoms): 3 s on 4 vCPUs (Intel Xeon).", "Together these used 2.2 vCPU-hours."]}}